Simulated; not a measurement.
{"formula": "RbTlSe2", "space_group": "I4/mcm", "property": "orbital make-up of the electronic states", "method": {"name": "r²SCAN+rVV10, with Löwdin's projections of the states", "program": "our DFT code", "known_error": "In our tests on 61 crystals, our DFT code and VASP agreed within 0.05 eV on a centre and 1 point on a share nine times in ten, but another choice of orbitals often changes a share by 10 to 60% of itself, and typically moves a centre by 0.1 eV, or by 0.3 for an early metal's d and 0.7 for a metal's p."}, "notes": ["Our DFT code projects the states on free atoms' orbitals, made orthogonal by Löwdin's method, and our own script averages over energy, so counts and shares are approximate.", "A shell's centre is the mean energy of the middle 80% of its filled states, over all its element's atoms, and its marks are the means around their 10% and 90% points. Its count includes its share of the bonds, so a formally empty shell has one too.", "Energies are from the valence-band top, and states are counted down to −17 eV. A shell may have gaps between its marks, so its centre is a mean and needn't be a level. Weight in a distant band can pull a mark far out, and the centre too.", "The shares of the highest filled and the lowest empty state are means over any states that are degenerate with them. Those within 0.3 eV can differ, since a flatter band nearby can outweigh that state.", "The rest of the states lies in shells that aren't named, such as most elements' outer s, or in no orbital, as between the atoms. Most metals' empty p shells aren't projected on, so their neighbours' counts and shares take in part of that weight.", "These states are calculated without spin–orbit coupling, which would split Rb 4p, Se 4p and Tl 6p.", "The remaining notes are on the crystal's structure and ground state.", "The gap in r²SCAN+rVV10 is typically 20 to 30% too narrow, by our tests.", "With spin–orbit coupling a gap in r²SCAN+rVV10 is usually too narrow, so it needn't be nearer the real one than the gap without."], "values": {"filled_shells": {"Rb 4p": {"electrons_per_atom": 6.0, "centre_eV": -10.35, "lower_mark_eV": -10.9, "upper_mark_eV": -10.0}, "Tl 6s": {"electrons_per_atom": 1.2, "centre_eV": -5.79, "lower_mark_eV": -10.6, "upper_mark_eV": -4.9}, "Tl 6p": {"electrons_per_atom": 1.5, "centre_eV": null, "lower_mark_eV": null, "upper_mark_eV": -1.1}, "Se 4p": {"electrons_per_atom": 4.7, "centre_eV": -1.34, "lower_mark_eV": -4.0, "upper_mark_eV": -0.4}}, "shares_within_0.3_eV_of_the_valence_band_top_percent": {"Se 4p": 96, "Tl 6p": 1, "the rest": 3}, "shares_within_0.3_eV_of_the_conduction_band_bottom_percent": {"Se 4p": 53, "Tl 6s": 37, "Tl 6p": 2, "the rest": 8}, "shares_of_the_highest_filled_state_percent": {"Se 4p": 97, "the rest": 3}, "shares_of_the_lowest_empty_state_percent": {"Se 4p": 52, "Tl 6s": 38, "Tl 6p": 2, "the rest": 8}}, "structure": {"cell": {"a": 8.256, "c": 7.157}, "sites": [["Rb", "4a", 0, 0, 0.25], ["Tl", "4b", 0, 0.5, 0.25], ["Se", "8h", 0.1725, 0.6725, 0]], "relaxed_in": "r²SCAN+rVV10", "starting_structure": "a calculated one, made by putting other elements into a structure from the Materials Project or the Crystallography Open Database and relaxing it with the learned potential PET-OMat"}, "ground_state": {"method": "r²SCAN+rVV10", "program": "our DFT code", "energy_above_hull_meV_per_atom": 0, "magnetic_order": "none"}, "notes_on_the_results": {"notes": ["Part of Tl 6p lies far down, among the s bands, which pull its lower mark down to −12.6 eV, and can pull its centre too, which comes out at −4.60 eV, so neither is given as a value.", "The highest energy at which Rb 4p holds most of the states is −9.92 eV, and the next band begins 3.95 eV above that."]}, "run_times": {"this_property": ["Our DFT code, r²SCAN+rVV10 single point with density of states (8 atoms, 5×5×5 k-mesh, 10×10×10 k-mesh for the density of states): 21 s on 16 vCPUs (Intel Xeon)."]}}